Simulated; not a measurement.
{"series": "The ions of FeX2, in the gas", "what_changes": "the ligand X", "about": "These values are gathered from the members' own records, and the series may have further members that aren't given here. A pair of members is compared in the methods that have both. The methods disagree on it if two put it in opposite orders, each by more than any stated margin, and it's otherwise too close to tell if one is within that margin. Signs are counted likewise. A percentage is null where the mean size is within the margin. Agreement between methods doesn't show that they're right.", "quantities": [{"quantity": "the vertical ionisation energy, in eV", "methods_and_checks": ["Single points in PySCF, in a triple-zeta basis with diffuse functions (quadruple zeta for CCSD(T)), on ωB97X-D3(BJ) structures, with a shared spin–orbit shift and, unless the value is vertical, zero-point energy. A member may never have been made. The check that follows covers only the members that are marked as within it. On 24 measured vertical ionisation energies of transition metals' compounds (d⁰ and d¹⁰ halides and oxides, metallocenes and two carbonyls), ωB97M-V is off by a mean of 0.22 eV (2.3%), which passes the limit of 5% that was set beforehand, as do its trends."], "members": [{"member": "FeCp2 (X = Cp)", "note": "It's within the check. ωB97M-V's vertical ionisation energy is 0.33 eV (5%) below the measured value that our check had for this molecule. Either may be at fault.", "ωB97M-V": 6.55, "PBE0-D3(BJ)": 6.46, "r²SCAN-D4": 6.6, "B2GP-PLYP-D3(BJ)": 6.52}, {"member": "Fe(allyl)2 (X = allyl, allyl)", "note": "In the reference determinant of B2GP-PLYP-D3(BJ), Fe(allyl)2⁺ at the neutral's structure is a mixture of spins (⟨S²⟩ is 4.09, against 3.75 for a pure quartet), which makes B2GP-PLYP-D3(BJ) less sure.", "ωB97M-V": 7.07, "PBE0-D3(BJ)": 6.96, "r²SCAN-D4": 7.2, "B2GP-PLYP-D3(BJ)": 7.4, "CCSD(T)": 7.17}, {"member": "FeH2 (X = H)", "ωB97M-V": 10.05, "PBE0-D3(BJ)": 9.83, "r²SCAN-D4": 9.69, "B2GP-PLYP-D3(BJ)": 9.92, "CCSD(T)": 10.03}, {"member": "FeMe2 (X = Me)", "ωB97M-V": 8.93, "PBE0-D3(BJ)": 8.69, "r²SCAN-D4": 8.49, "B2GP-PLYP-D3(BJ)": 8.8, "CCSD(T)": 8.95}, {"member": "FeF2 (X = F)", "ωB97M-V": 11.14, "PBE0-D3(BJ)": 10.93, "r²SCAN-D4": 10.56, "B2GP-PLYP-D3(BJ)": 11.13, "CCSD(T)": 10.89}, {"member": "FeCl2 (X = Cl)", "ωB97M-V": 10.54, "PBE0-D3(BJ)": 10.18, "r²SCAN-D4": 9.76, "B2GP-PLYP-D3(BJ)": 10.43, "CCSD(T)": 10.26}, {"member": "FeBr2 (X = Br)", "ωB97M-V": 10.2, "PBE0-D3(BJ)": 9.76, "r²SCAN-D4": 9.32, "B2GP-PLYP-D3(BJ)": 9.99, "CCSD(T)": 9.87}, {"member": "FeI2 (X = I)", "note": "ωB97M-V is 0.44 eV from CCSD(T) for this value, so the main value is unsure.", "ωB97M-V": 9.6, "PBE0-D3(BJ)": 9.09, "r²SCAN-D4": 8.64, "B2GP-PLYP-D3(BJ)": 9.19, "CCSD(T)": 9.16}, {"member": "Fe(OH)2 (X = OH, hydroxo)", "ωB97M-V": 9.52, "PBE0-D3(BJ)": 9.25, "r²SCAN-D4": 8.9, "B2GP-PLYP-D3(BJ)": 9.48, "CCSD(T)": 9.31}, {"member": "Fe(O2CH)2 (X = O2CH, formato)", "ωB97M-V": 9.47, "PBE0-D3(BJ)": 9.16, "r²SCAN-D4": 8.62, "B2GP-PLYP-D3(BJ)": 9.51, "CCSD(T)": 9.28}, {"member": "Fe(OAc)2 (X = OAc, acetato)", "ωB97M-V": 8.81, "PBE0-D3(BJ)": 8.48, "r²SCAN-D4": 7.93, "B2GP-PLYP-D3(BJ)": 8.84}, {"member": "Fe(acac)2 (X = acac, acetylacetonato)", "ωB97M-V": 7.27, "PBE0-D3(BJ)": 7.02, "r²SCAN-D4": 6.72, "B2GP-PLYP-D3(BJ)": 7.27}, {"member": "Fe(iPr-amd)2 (X = iPr-amd, N,N'-diisopropylacetamidinato)", "ωB97M-V": 6.36, "PBE0-D3(BJ)": 6.0, "r²SCAN-D4": 5.65, "B2GP-PLYP-D3(BJ)": 6.29}], "agreement": {"margin": 0.05, "all methods": {"on_each_member's_sign": {"agree": 13, "disagree": 0}, "on_each_pair's_order": {"agree": 72, "disagree": 4, "too_close_to_tell": 2}}, "PBE0-D3(BJ) against ωB97M-V": {"on_each_member's_sign": {"agree": 13, "disagree": 0}, "on_each_pair's_order": {"agree": 74, "disagree": 3, "too_close_to_tell": 1}, "mean_difference": -0.285, "mean_absolute_difference_as_percent_of_the_mean_size": 3.2, "mean_absolute_difference_in_changes_between_members_as_percent_of_their_mean_size": 7.6}, "r²SCAN-D4 against ωB97M-V": {"on_each_member's_sign": {"agree": 13, "disagree": 0}, "on_each_pair's_order": {"agree": 73, "disagree": 3, "too_close_to_tell": 2}, "mean_difference": -0.572, "mean_absolute_difference_as_percent_of_the_mean_size": 6.7, "mean_absolute_difference_in_changes_between_members_as_percent_of_their_mean_size": 21.1}, "B2GP-PLYP-D3(BJ) against ωB97M-V": {"on_each_member's_sign": {"agree": 13, "disagree": 0}, "on_each_pair's_order": {"agree": 73, "disagree": 3, "too_close_to_tell": 2}, "mean_difference": -0.0569, "mean_absolute_difference_as_percent_of_the_mean_size": 1.3, "mean_absolute_difference_in_changes_between_members_as_percent_of_their_mean_size": 9.7}, "CCSD(T) against ωB97M-V": {"on_each_member's_sign": {"agree": 9, "disagree": 0}, "on_each_pair's_order": {"agree": 32, "disagree": 3, "too_close_to_tell": 1}, "mean_difference": -0.178, "mean_absolute_difference_as_percent_of_the_mean_size": 2.1, "mean_absolute_difference_in_changes_between_members_as_percent_of_their_mean_size": 16.4}}}, {"quantity": "the adiabatic ionisation energy, in eV", "methods_and_checks": ["Single points in PySCF, in a triple-zeta basis with diffuse functions (quadruple zeta for CCSD(T)), on ωB97X-D3(BJ) structures, with a shared spin–orbit shift and, unless the value is vertical, zero-point energy. A member may never have been made. Each ion has the lowest form that any start reached. Other isomers weren't searched for, and may lie lower. The check that follows covers only the members that are marked as within it. On 23 measured adiabatic ionisation energies of transition metals' compounds (small oxides, carbonyls, Cp compounds and three monofluorides), ωB97M-V is off by a mean of 0.22 eV (2.9%), which passes the limit of 5% that was set beforehand, as do its trends."], "members": [{"member": "FeCp2 (X = Cp)", "note": "It's within the check.", "ωB97M-V": 6.44, "PBE0-D3(BJ)": 6.36, "r²SCAN-D4": 6.5, "B2GP-PLYP-D3(BJ)": 6.45}, {"member": "Fe(allyl)2 (X = allyl, allyl)", "note": "Fe(allyl)2⁺ has 1 stretched or broken Fe–C bond (2.96 Å) and 1 new C–C contact at a bonding distance (1.54 Å). So this value isn't comparable with an intact ion's. ωB97M-V is 0.41 eV from CCSD(T) for this value, so the main value is unsure.", "ωB97M-V": 6.28, "PBE0-D3(BJ)": 6.25, "r²SCAN-D4": 6.78, "B2GP-PLYP-D3(BJ)": 6.38, "CCSD(T)": 6.68}, {"member": "FeH2 (X = H)", "note": "FeH2⁺ has 1 new H–H contact at a bonding distance (0.79 Å). So this value isn't comparable with an intact ion's.", "ωB97M-V": 7.61, "PBE0-D3(BJ)": 7.76, "r²SCAN-D4": 7.8, "B2GP-PLYP-D3(BJ)": 7.54, "CCSD(T)": 7.95}, {"member": "FeMe2 (X = Me)", "note": "In the reference determinant of CCSD(T), FeMe2⁺ is a mixture of spins (⟨S²⟩ is 4.06, against 3.75 for a pure quartet), which makes CCSD(T) and B2GP-PLYP-D3(BJ) less sure.", "ωB97M-V": 7.92, "PBE0-D3(BJ)": 7.82, "r²SCAN-D4": 7.42, "B2GP-PLYP-D3(BJ)": 8.1, "CCSD(T)": 7.93}, {"member": "FeF2 (X = F)", "ωB97M-V": 10.96, "PBE0-D3(BJ)": 10.76, "r²SCAN-D4": 10.38, "B2GP-PLYP-D3(BJ)": 10.97, "CCSD(T)": 10.73}, {"member": "FeCl2 (X = Cl)", "ωB97M-V": 10.37, "PBE0-D3(BJ)": 10.06, "r²SCAN-D4": 9.61, "B2GP-PLYP-D3(BJ)": 10.28, "CCSD(T)": 10.1}, {"member": "FeBr2 (X = Br)", "ωB97M-V": 10.03, "PBE0-D3(BJ)": 9.67, "r²SCAN-D4": 9.2, "B2GP-PLYP-D3(BJ)": 9.84, "CCSD(T)": 9.73}, {"member": "FeI2 (X = I)", "note": "ωB97M-V is 0.41 eV from CCSD(T) for this value, so the main value is unsure. The quartet of FeI2⁺ lies too close to its sextet to be sure of its spin.", "ωB97M-V": 9.54, "PBE0-D3(BJ)": 9.12, "r²SCAN-D4": 8.63, "B2GP-PLYP-D3(BJ)": 9.16, "CCSD(T)": 9.14}, {"member": "Fe(OH)2 (X = OH, hydroxo)", "ωB97M-V": 9.17, "PBE0-D3(BJ)": 8.97, "r²SCAN-D4": 8.63, "B2GP-PLYP-D3(BJ)": 9.16, "CCSD(T)": 8.97}, {"member": "Fe(O2CH)2 (X = O2CH, formato)", "ωB97M-V": 9.0, "PBE0-D3(BJ)": 8.73, "r²SCAN-D4": 8.23, "B2GP-PLYP-D3(BJ)": 9.03, "CCSD(T)": 8.72}, {"member": "Fe(OAc)2 (X = OAc, acetato)", "ωB97M-V": 8.29, "PBE0-D3(BJ)": 7.98, "r²SCAN-D4": 7.48, "B2GP-PLYP-D3(BJ)": 8.31}, {"member": "Fe(acac)2 (X = acac, acetylacetonato)", "ωB97M-V": 6.85, "PBE0-D3(BJ)": 6.64, "r²SCAN-D4": 6.36, "B2GP-PLYP-D3(BJ)": 6.82}, {"member": "Fe(iPr-amd)2 (X = iPr-amd, N,N'-diisopropylacetamidinato)", "ωB97M-V": 6.12, "PBE0-D3(BJ)": 5.78, "r²SCAN-D4": 5.45, "B2GP-PLYP-D3(BJ)": 6.03}], "agreement": {"margin": 0.05, "all methods": {"on_each_member's_sign": {"agree": 13, "disagree": 0}, "on_each_pair's_order": {"agree": 72, "disagree": 5, "too_close_to_tell": 1}}, "PBE0-D3(BJ) against ωB97M-V": {"on_each_member's_sign": {"agree": 13, "disagree": 0}, "on_each_pair's_order": {"agree": 78, "disagree": 0}, "mean_difference": -0.206, "mean_absolute_difference_as_percent_of_the_mean_size": 2.7, "mean_absolute_difference_in_changes_between_members_as_percent_of_their_mean_size": 9.2}, "r²SCAN-D4 against ωB97M-V": {"on_each_member's_sign": {"agree": 13, "disagree": 0}, "on_each_pair's_order": {"agree": 72, "disagree": 5, "too_close_to_tell": 1}, "mean_difference": -0.47, "mean_absolute_difference_as_percent_of_the_mean_size": 7.0, "mean_absolute_difference_in_changes_between_members_as_percent_of_their_mean_size": 24.3}, "B2GP-PLYP-D3(BJ) against ωB97M-V": {"on_each_member's_sign": {"agree": 13, "disagree": 0}, "on_each_pair's_order": {"agree": 77, "disagree": 0, "too_close_to_tell": 1}, "mean_difference": -0.0392, "mean_absolute_difference_as_percent_of_the_mean_size": 1.1, "mean_absolute_difference_in_changes_between_members_as_percent_of_their_mean_size": 7.6}, "CCSD(T) against ωB97M-V": {"on_each_member's_sign": {"agree": 9, "disagree": 0}, "on_each_pair's_order": {"agree": 35, "disagree": 0, "too_close_to_tell": 1}, "mean_difference": -0.103, "mean_absolute_difference_as_percent_of_the_mean_size": 3.0, "mean_absolute_difference_in_changes_between_members_as_percent_of_their_mean_size": 18.2}}}, {"quantity": "the adiabatic electron affinity, in eV", "methods_and_checks": ["Single points in PySCF, in a triple-zeta basis with diffuse functions (quadruple zeta for CCSD(T)), on ωB97X-D3(BJ) structures, with a shared spin–orbit shift and, unless the value is vertical, zero-point energy. A member may never have been made. Each ion has the lowest form that any start reached. Other isomers weren't searched for, and may lie lower. The check that follows covers only the members that are marked as within it. On 36 measured adiabatic electron affinities of transition metals' compounds (mostly oxides and carbonyls, with only two halides), ωB97M-V is off by a mean of 0.20 eV (9.8%), which passes the limit of 12% that was set beforehand, as do its trends."], "members": [{"member": "FeCp2 (X = Cp)", "note": "In ωB97M-V the anion lies above the neutral and a free electron, so it's at best metastable.", "ωB97M-V": -0.01, "PBE0-D3(BJ)": 0.01, "r²SCAN-D4": -0.5, "B2GP-PLYP-D3(BJ)": -0.43}, {"member": "Fe(allyl)2 (X = allyl, allyl)", "note": "The methods disagree on the spin of Fe(allyl)2⁻: the doublet is lower in r²SCAN-D4 and B2GP-PLYP-D3(BJ), by up to 0.16 eV. The relaxed Fe(allyl)2⁻ is taken as the quartet in every method.", "ωB97M-V": 0.36, "PBE0-D3(BJ)": 0.32, "r²SCAN-D4": 0.22, "B2GP-PLYP-D3(BJ)": 0.19, "CCSD(T)": 0.31}, {"member": "FeH2 (X = H)", "note": "It's within the check. In the reference determinant of B2GP-PLYP-D3(BJ), FeH2⁻ is a mixture of spins (⟨S²⟩ is 4.29, against 3.75 for a pure quartet), which makes B2GP-PLYP-D3(BJ) less sure.", "ωB97M-V": 1.08, "PBE0-D3(BJ)": 0.95, "r²SCAN-D4": 1.26, "B2GP-PLYP-D3(BJ)": 0.63, "CCSD(T)": 0.87}, {"member": "FeMe2 (X = Me)", "note": "In the reference determinant of CCSD(T), FeMe2⁻ is a mixture of spins (⟨S²⟩ is 4.17, against 3.75 for a pure quartet), which makes CCSD(T) and B2GP-PLYP-D3(BJ) less sure.", "ωB97M-V": 1.0, "PBE0-D3(BJ)": 0.86, "r²SCAN-D4": 1.15, "B2GP-PLYP-D3(BJ)": 0.54, "CCSD(T)": 0.9}, {"member": "FeF2 (X = F)", "note": "In the reference determinant of CCSD(T), FeF2⁻ is a mixture of spins (⟨S²⟩ is 4.22, against 3.75 for a pure quartet), which makes CCSD(T) and B2GP-PLYP-D3(BJ) less sure.", "ωB97M-V": 1.5, "PBE0-D3(BJ)": 1.34, "r²SCAN-D4": 1.53, "B2GP-PLYP-D3(BJ)": 1.22, "CCSD(T)": 1.36}, {"member": "FeCl2 (X = Cl)", "note": "In the reference determinant of B2GP-PLYP-D3(BJ), FeCl2⁻ is a mixture of spins (⟨S²⟩ is 4.17, against 3.75 for a pure quartet), which makes B2GP-PLYP-D3(BJ) less sure.", "ωB97M-V": 2.13, "PBE0-D3(BJ)": 1.91, "r²SCAN-D4": 2.07, "B2GP-PLYP-D3(BJ)": 1.92, "CCSD(T)": 1.96}, {"member": "FeBr2 (X = Br)", "note": "In the reference determinant of B2GP-PLYP-D3(BJ), FeBr2⁻ is a mixture of spins (⟨S²⟩ is 4.11, against 3.75 for a pure quartet), which makes B2GP-PLYP-D3(BJ) less sure.", "ωB97M-V": 2.27, "PBE0-D3(BJ)": 2.04, "r²SCAN-D4": 2.18, "B2GP-PLYP-D3(BJ)": 2.12, "CCSD(T)": 2.1}, {"member": "FeI2 (X = I)", "ωB97M-V": 2.51, "PBE0-D3(BJ)": 2.24, "r²SCAN-D4": 2.35, "B2GP-PLYP-D3(BJ)": 2.46, "CCSD(T)": 2.28}, {"member": "Fe(OH)2 (X = OH, hydroxo)", "note": "In the reference determinant of CCSD(T), Fe(OH)2⁻ is a mixture of spins (⟨S²⟩ is 4.26, against 3.75 for a pure quartet), which makes CCSD(T) and B2GP-PLYP-D3(BJ) less sure.", "ωB97M-V": 1.07, "PBE0-D3(BJ)": 0.96, "r²SCAN-D4": 1.15, "B2GP-PLYP-D3(BJ)": 0.81, "CCSD(T)": 1.01}, {"member": "Fe(O2CH)2 (X = O2CH, formato)", "note": "Fe(O2CH)2⁻ has 2 stretched or broken Fe–O bonds (3.30 Å). So this value isn't comparable with an intact ion's. In the reference determinant of B2GP-PLYP-D3(BJ), Fe(O2CH)2⁻ is a mixture of spins (⟨S²⟩ is 4.23, against 3.75 for a pure quartet), which makes B2GP-PLYP-D3(BJ) less sure.", "ωB97M-V": 1.23, "PBE0-D3(BJ)": 1.14, "r²SCAN-D4": 1.34, "B2GP-PLYP-D3(BJ)": 1.04, "CCSD(T)": 1.07}, {"member": "Fe(OAc)2 (X = OAc, acetato)", "note": "Fe(OAc)2⁻ has 2 stretched or broken Fe–O bonds (3.28, 3.31 Å). So this value isn't comparable with an intact ion's. In the reference determinant of B2GP-PLYP-D3(BJ), Fe(OAc)2⁻ is a mixture of spins (⟨S²⟩ is 4.25, against 3.75 for a pure quartet), which makes B2GP-PLYP-D3(BJ) less sure.", "ωB97M-V": 0.9, "PBE0-D3(BJ)": 0.79, "r²SCAN-D4": 0.98, "B2GP-PLYP-D3(BJ)": 0.7}, {"member": "Fe(acac)2 (X = acac, acetylacetonato)", "note": "It's within the check. In ωB97M-V, Fe(acac)2⁻ is a mixture of spins (⟨S²⟩ is 4.63, against 3.75 for a pure quartet), and no energy is corrected for that.", "ωB97M-V": 0.08, "PBE0-D3(BJ)": 0.16, "r²SCAN-D4": 0.29, "B2GP-PLYP-D3(BJ)": -0.06}, {"member": "Fe(iPr-amd)2 (X = iPr-amd, N,N'-diisopropylacetamidinato)", "note": "In ωB97M-V the anion lies above the neutral and a free electron, so it's at best metastable. Fe(iPr-amd)2⁻ holds its electron so weakly that more diffuse functions might bind it markedly more. In the reference determinant of B2GP-PLYP-D3(BJ), Fe(iPr-amd)2⁻ is a mixture of spins (⟨S²⟩ is 4.76, against 3.75 for a pure quartet), which makes B2GP-PLYP-D3(BJ) less sure. Its own record has more doubts.", "ωB97M-V": -0.28, "PBE0-D3(BJ)": -0.34, "r²SCAN-D4": -0.05}]}, {"quantity": "the peak of the total cross section for ionisation by electrons, in Å²", "methods_and_checks": ["The binary-encounter-Bethe (BEB) model, on PySCF's Hartree–Fock orbitals with its threshold moved to DFT's ionisation energy, or on G₀W₀'s levels from ωB97X-D3(BJ). Both have core potentials beyond Ne. On 1 measured peak cross section of a transition metal's compound, BEB on Hartree–Fock's levels is off by 0.30 Å² (2.0%), but that is too few to judge."], "members": [{"member": "FeCp2 (X = Cp)", "BEB on Hartree–Fock's levels": 25.6, "BEB on G₀W₀'s levels": 29.2}, {"member": "Fe(allyl)2 (X = allyl, allyl)", "BEB on Hartree–Fock's levels": 17.8, "BEB on G₀W₀'s levels": 21.4}, {"member": "FeH2 (X = H)", "BEB on Hartree–Fock's levels": 4.54, "BEB on G₀W₀'s levels": 4.87}, {"member": "FeMe2 (X = Me)", "BEB on Hartree–Fock's levels": 9.78, "BEB on G₀W₀'s levels": 10.5}, {"member": "FeF2 (X = F)", "BEB on Hartree–Fock's levels": 4.94, "BEB on G₀W₀'s levels": 6.03}, {"member": "FeCl2 (X = Cl)", "BEB on Hartree–Fock's levels": 9.21, "BEB on G₀W₀'s levels": 10.1}, {"member": "FeBr2 (X = Br)", "BEB on Hartree–Fock's levels": 10.9, "BEB on G₀W₀'s levels": 11.8}, {"member": "FeI2 (X = I)", "BEB on Hartree–Fock's levels": 13.5, "BEB on G₀W₀'s levels": 14.3}, {"member": "Fe(OH)2 (X = OH, hydroxo)", "BEB on Hartree–Fock's levels": 6.79, "BEB on G₀W₀'s levels": 8.08}, {"member": "Fe(O2CH)2 (X = O2CH, formato)", "BEB on Hartree–Fock's levels": 11.2, "BEB on G₀W₀'s levels": 13.3}, {"member": "Fe(OAc)2 (X = OAc, acetato)", "BEB on Hartree–Fock's levels": 15.9, "BEB on G₀W₀'s levels": 18.8}, {"member": "Fe(acac)2 (X = acac, acetylacetonato)", "BEB on Hartree–Fock's levels": 29.7, "BEB on G₀W₀'s levels": 35.4}, {"member": "Fe(iPr-amd)2 (X = iPr-amd, N,N'-diisopropylacetamidinato)", "BEB on Hartree–Fock's levels": 51.2, "BEB on G₀W₀'s levels": 60.0}], "agreement": {"BEB on G₀W₀'s levels against BEB on Hartree–Fock's levels": {"on_each_member's_sign": {"agree": 13, "disagree": 0}, "on_each_pair's_order": {"agree": 78, "disagree": 0}, "mean_difference": 2.52, "mean_absolute_difference_as_percent_of_the_mean_size": 15.5, "mean_absolute_difference_in_changes_between_members_as_percent_of_their_mean_size": 19.3}}}, {"quantity": "the mean static electronic polarisability, in Å³", "methods_and_checks": ["ωB97M-V without its VV10 term, in PySCF, with all electrons in x2c-TZVPPall and diffuse functions. The polarisability is the electronic part alone, from the dipole in small static fields. The check that follows covers only the members that are marked as within it. On 16 measured polarisabilities (of hydrides, halides, three metallocenes and OsO4), ωB97M-V is off by a mean of 0.31 Å³ (3.6%), which passes the limit of 6% that was set beforehand, as do its trends."], "members": [{"member": "FeCp2 (X = Cp)", "note": "It's within the check.", "ωB97M-V": 18.0}, {"member": "Fe(allyl)2 (X = allyl, allyl)", "ωB97M-V": 15.2}, {"member": "FeH2 (X = H)", "ωB97M-V": 5.07}, {"member": "FeMe2 (X = Me)", "ωB97M-V": 8.44}, {"member": "FeF2 (X = F)", "ωB97M-V": 3.43}, {"member": "FeCl2 (X = Cl)", "ωB97M-V": 8.04}, {"member": "FeBr2 (X = Br)", "ωB97M-V": 10.6}, {"member": "FeI2 (X = I)", "ωB97M-V": 15.0}, {"member": "Fe(OH)2 (X = OH, hydroxo)", "ωB97M-V": 5.23}, {"member": "Fe(O2CH)2 (X = O2CH, formato)", "ωB97M-V": 8.42}, {"member": "Fe(OAc)2 (X = OAc, acetato)", "ωB97M-V": 12.3}, {"member": "Fe(acac)2 (X = acac, acetylacetonato)", "ωB97M-V": 25.3}, {"member": "Fe(iPr-amd)2 (X = iPr-amd, N,N'-diisopropylacetamidinato)", "ωB97M-V": 38.7}]}]}